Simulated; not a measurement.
{"material": "amorphous Si₅₇Ba₂₇B₁₆ oxynitride with 55% N", "nominal_atomic_percent": {"B": 6.97, "Ba": 11.77, "N": 31.03, "O": 25.38, "Si": 24.85}, "how_its_cells_were_made": "The learned potential PET-MAD-S 1.6 cooled 6 melts of about 100 atoms (starting temperature 4000 to 4500 K) at 110 to 120 K/ps, with its pressure corrected to DFT's, to 45% of their starting temperature, and then to 300 K in a few ps. VASP, in r²SCAN+rVV10 without spin, then relaxed each glass's atoms and volume at 0 K. Springs kept the hot anions from pairing. So fast a quench leaves more disorder than a real glass has, and the composition may really crystallise or unmix.", "caution": "Some of these results are doubtful; see the notes after them.", "cell": "Number 5 of 6. One cell's values scatter about the glass's.", "atoms_in_the_cell": {"B": 7, "Ba": 12, "N": 31, "O": 26, "Si": 25}, "structure": {"method": "A learned potential's quench, last relaxed in r²SCAN+rVV10 by our DFT code.", "cubic_cell_side_angstrom": 11.531, "positions_angstrom": {"B": [[2.61, 11.27, 10.7], [10.68, 7.84, 7.49], [3.92, 3.06, 4.41], [9.02, 8.98, 10.72], [10.39, 7.37, 2.4], [4.83, 0.91, 10.56], [10.37, 0.81, 2.39]], "Ba": [[0.3, 1.55, 8.81], [7.28, 8.28, 8.0], [7.9, 0.5, 0.48], [8.54, 4.66, 5.89], [0.31, 10.16, 0.64], [4.62, 11.39, 4.38], [2.3, 9.75, 7.62], [4.97, 9.28, 11.21], [4.4, 5.43, 6.84], [5.36, 5.43, 2.4], [2.31, 2.44, 0.98], [11.37, 1.92, 4.89]], "N": [[3.84, 0.38, 11.21], [3.46, 4.41, 4.56], [8.73, 1.79, 5.82], [8.12, 1.95, 8.52], [7.44, 3.68, 10.03], [9.15, 7.4, 1.71], [5.5, 3.06, 7.81], [11.04, 9.12, 7.52], [8.48, 9.68, 3.14], [4.28, 2.44, 3.17], [6.69, 9.2, 5.41], [8.61, 3.15, 0.99], [9.21, 1.42, 3.06], [3.87, 6.82, 0.14], [9.77, 4.12, 3.42], [2.65, 2.93, 7.93], [5.88, 1.08, 9.7], [2.0, 6.83, 4.24], [9.96, 3.93, 8.09], [11.37, 6.35, 2.51], [11.06, 11.23, 2.99], [7.2, 5.6, 0.5], [10.25, 6.59, 7.5], [5.89, 3.14, 0.91], [8.37, 7.85, 10.5], [11.25, 4.13, 0.92], [7.14, 2.75, 3.5], [9.59, 10.16, 5.28], [10.82, 1.36, 1.14], [11.03, 8.52, 3.16], [1.38, 3.74, 10.36]], "O": [[6.83, 0.14, 7.23], [7.18, 7.23, 3.61], [4.21, 0.59, 7.56], [0.98, 5.1, 8.08], [9.54, 10.11, 10.93], [0.93, 4.2, 3.49], [6.9, 8.2, 1.22], [0.24, 11.5, 6.57], [7.21, 0.05, 4.53], [1.48, 0.48, 10.76], [10.01, 2.61, 10.41], [4.03, 2.25, 5.61], [4.71, 7.44, 4.45], [3.2, 7.69, 6.6], [10.8, 5.54, 10.06], [5.28, 7.08, 9.32], [2.59, 9.95, 10.39], [6.63, 6.54, 6.08], [5.97, 0.6, 2.07], [2.66, 5.41, 2.06], [9.38, 11.31, 7.66], [1.2, 6.27, 11.5], [3.36, 5.26, 9.31], [1.91, 7.97, 1.8], [2.87, 9.45, 4.65], [5.4, 10.04, 8.77]], "Si": [[2.42, 6.63, 0.95], [8.67, 3.07, 2.69], [6.29, 7.66, 4.95], [7.22, 3.95, 0.2], [4.07, 2.29, 7.3], [0.93, 7.54, 3.11], [11.1, 4.68, 2.57], [10.88, 5.3, 8.41], [6.57, 2.59, 8.99], [10.23, 2.79, 0.49], [8.03, 1.44, 4.34], [8.98, 3.22, 9.24], [10.49, 10.51, 6.72], [5.59, 0.0, 8.28], [2.28, 5.18, 3.72], [4.21, 6.31, 10.16], [7.98, 7.02, 0.41], [2.1, 4.17, 8.91], [10.19, 9.95, 3.64], [3.18, 7.92, 5.01], [7.91, 10.1, 4.74], [8.3, 0.95, 7.2], [7.91, 8.23, 2.52], [5.75, 2.2, 2.35], [0.39, 4.91, 11.06]]}}, "density": {"method": "The volume that VASP's r²SCAN+rVV10 gave after the learned potential's quench.", "known_error": "It was 4% from the measured density (root mean square) in 45 oxide glasses and dense films.", "g_per_cm3": 3.55}, "thermal_conductivity": {"method": "Calculated by the harmonic theory of Allen and Feldman, in r²SCAN+rVV10 without spin, by our plane-wave PAW DFT code. That relaxed the cell's atoms again at its volume, to 0.003 eV/Å, and found its force constants by perturbation theory, at 500 eV and Γ. They were interpolated to 4×4×4 wavevectors, with the long-ranged forces of the Born charges. A mode's diffusivity sums its couplings to the others by the heat flux, and we gave that sum's delta function a Gaussian's standard deviation of 1.4 meV, which is four spacings of the lower half of the modes. The modes have Bose–Einstein statistics, and the structure is frozen at every temperature. Anharmonicity, the long free paths of sound waves, any electrons' heat and a film's interfaces are left out.", "known_error": "It usually reads low, and it failed its check on films. For about 55 bulk oxide glasses at room temperature, it gave a median 0.8 of the measured value, and 0.65 to 1.1 for eight in ten. About a quarter of those were measured as diffusivities, which we multiplied by our own heat capacities. For 19 oxide and nitride films the median was 0.8 too, but that range was 0.5 to 1.6, and it predicted the changes between one laboratory's films no better than assuming none. In–Zn and In–Ga–Zn oxides read 0.45 to 0.75, and no oxide of Hf or Zr could be checked. Other temperatures are nearly unchecked, and the cold values can be much lower still, as Si₃N₄'s was at 100 K.", "at_300_k_w_per_m_k": 0.571, "along_x_y_and_z_at_300_k_w_per_m_k": [0.59, 0.553, 0.57], "by_temperature_w_per_m_k": {"100 K": 0.282, "150 K": 0.39, "200 K": 0.469, "250 K": 0.527, "300 K": 0.571, "400 K": 0.631, "500 K": 0.667, "600 K": 0.69}}, "dielectric_response": {"method": "Perturbation theory in r²SCAN+rVV10 by our DFT code, on a shifted 2×2×2 mesh, with the ions' part from the harmonic modes at Γ. One soft mode can dominate that part in a cell.", "known_error": "These weren't themselves checked against measurements. In 356 oxide cells both constants were a median 2% above those of a method in VASP, whose static constant erred by about 25% against measured oxides. That one was 1.6 to 1.8 times too high for five of nine films with much La or Zr, and only 0.4 to 0.6 of the four highest measured constants, those of Nb₂O₅, SrTa₂O₆, LaLuO₃ and a bismuth borate.", "electronic_dielectric_constant": 3.22, "static_dielectric_constant": 9.12, "mean_born_charges_e": {"B": 1.77, "Ba": 2.64, "N": -2.25, "O": -1.95, "Si": 3.05}}, "notes_on_the_results": {"caution": ["In this cell, as last relaxed in r²SCAN+rVV10 by our DFT code, boron has only two neighbours within 2 Å at 3 of 7 sites. The learned potential's fast quench often leaves such atoms, which a real glass needn't have. In r²SCAN+rVV10, cells with them typically have a harmonic mode at 1,800 to 2,100 cm⁻¹, which cells without them lack."]}, "run_times": ["r²SCAN+rVV10 relaxation, perturbation theory with a field and Allen–Feldman sums in our DFT code (101 atoms): 520 s on 16 vCPUs (AMD EPYC)."]}